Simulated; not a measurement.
{"formula": "BaZn(BO3)F", "space_group": "P-6", "property": "surface energy and band edges", "of": {"face": "(1 1 -2 1)", "terminations": ["BaF, with O at 0.42 Å beneath it as cut", "O, with ZnB at 1.18 Å beneath it as cut"]}, "method": {"name": "r²SCAN on a slab", "program": "dft"}, "notes": ["The cut isn't flat, but goes round some atoms.", "The cut breaks 11.4 Ba–O (2.79 Å), 4.6 Ba–F (2.92 Å), 4.6 Zn–O (1.95 Å) and 2.3 Zn–F (2.15 Å) bonds per nm², for the two new faces together.", "The slab's two sides differ, so its energy and stress are their means, and any pair of numbers is in the order of the terminations.", "The slab is bare and stoichiometric. A learned potential (PET-OMat) chose its cut.", "The remaining notes are on the crystal's structure and ground state.", "The gap in r²SCAN is typically 20 to 30% too narrow, by our tests."], "caution": "Some of these results are doubtful; see the notes after them.", "values": {"mean_surface_energy_J_per_m2": null, "ionisation_energy_eV": null, "electron_affinity_eV": null}, "structure": {"cell": {"a": 5.062, "c": 4.294}, "sites": [["Ba", "1a", 0, 0, 0], ["Zn", "1d", "1/3", "2/3", 0.5], ["B", "1f", "2/3", "1/3", 0.5], ["O", "3k", 0.3837, 0.074, 0.5], ["F", "1c", "1/3", "2/3", 0]], "relaxed_in": "r²SCAN", "starting_structure": "a measured one from the Crystallography Open Database", "slab": {"atoms": 56, "thickness_A": 17.4, "surface_cell": {"a": 6.64, "b": 6.64, "gamma": 82.7}}}, "ground_state": {"method": "r²SCAN", "program": "dft", "energy_above_hull_meV_per_atom": 8, "magnetic_order": "none"}, "notes_on_the_results": {"notes": ["As cut, the slab has an electric field inside, from a polar cut or from charge that passes between its sides, and it wasn't relaxed. Another termination of this face needn't have one. Such a field tilts a slab's levels, and makes its energy depend on its thickness. So its figures are unreliable, and none is given as a value."], "on_the_method": {"known_error": "None applies, since it gives no value."}}, "run_times": {"this_property": ["The learned potential PET-OMat, first guess at the structure, which DFT may not use (7 atoms): 11 s on 4 vCPUs (AMD EPYC).", "The learned potential PET-OMat, screening and relaxations of candidate slabs, 5 runs (at most 128 atoms): from 1.8 min (1 face) to 7.8 min (12 faces) on 16 vCPUs, summing to 18 min.", "r²SCAN relaxation in a fixed cell, 5 runs (cell with vacuum): from 48 s (35 atoms, 8 k-points, 9 steps) to 98 s (77 atoms, 6 k-points, 11 steps) on 16 vCPUs (AMD EPYC), summing to 5.7 min.", "r²SCAN single point, 13 runs: from 17 s (49 atoms, 4 k-points, cell with vacuum) to 7.1 min (84 atoms, 54 k-points, cell with vacuum) on 16 vCPUs (AMD EPYC), summing to 19 min.", "r²SCAN single point, 7 runs: from 9 s (7 atoms, 192 k-points) to 2.1 min (7 atoms, 2,430 k-points) on 4 vCPUs (AMD EPYC), summing to 4.0 min.", "r²SCAN single point with band energies, 2 runs (cell with vacuum): 76 s (49 atoms, 15 k-points, bands at 35 k-points) and 2.1 min (77 atoms, 12 k-points, bands at 20 k-points) on 16 vCPUs (AMD EPYC).", "r²SCAN single point with band energies (7 atoms, 80 k-points, bands at 1 k-point): 7 s on 4 vCPUs (AMD EPYC).", "HSE06 single point with band energies (7 atoms, 80 k-points, bands at 3 k-points): 10 s on 16 vCPUs (AMD EPYC).", "HSE06 single point, 2 runs (cell with vacuum): 7.4 min (35 atoms, 6 k-points) and 14 min (49 atoms, 4 k-points) on 16 vCPUs (AMD EPYC).", "Together these used 18 vCPU-hours.", "These runs were for 5 cuts of its faces together."]}}